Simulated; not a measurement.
{"formula": "TlMgNpBr6", "space_group": "P-31c", "property": "Bader charges", "method": {"name": "r²SCAN+U (U = 1 eV on Np), with Bader's analysis of the density", "program": "our DFT code", "known_error": "In our tests on over 100 crystals, our DFT code's and VASP's mean charges of an element differed by 0.01 e in the median, and by about 0.3 e at most, in perchlorates, where our DFT code's match a calculation with all the electrons."}, "notes": ["A Bader charge is not an oxidation state: in a salt it's usually smaller, and in an alloy it also counts how the atoms share the space.", "Our own script averages the atoms' charges, and gives any maximum of the density on a bond between two like atoms of a non-metal or metalloid to those atoms.", "The values leave out spin–orbit coupling.", "The remaining notes are on the crystal's structure and ground state.", "The ground state's moments on neptunium are the spins alone, without the orbital moments that spin–orbit coupling brings. The real moments on neptunium, and their order, may be quite different, or they may vanish.", "With spin–orbit coupling a gap in r²SCAN+U is usually too narrow, so it needn't be nearer the real one than the gap without.", "r²SCAN+U can choose the wrong magnetic order, or give one to a crystal that really has none."], "caution": "The crystal's structure or ground state is in some doubt; see the notes after the results.", "structure": {"cell": {"a": 7.287, "c": 14.186}, "sites": [["Tl", "2b", 0, 0, 0], ["Mg", "2c", "1/3", "2/3", 0.25], ["Np", "2d", "2/3", "1/3", 0.25], ["Br", "12i", 0.0227, 0.3803, 0.1382]], "relaxed_in": "r²SCAN+U (U = 1 eV on Np)", "starting_structure": "a calculated one from the Alexandria database"}, "values": {"mean_charges_e": {"Tl": 0.75, "Mg": 1.72, "Np": 2.01, "Br": -0.75}, "mean_basin_volumes_Å3": {"Tl": 34.7, "Mg": 6.1, "Np": 22.4, "Br": 42.0}}, "ground_state": {"method": "r²SCAN+U", "program": "our DFT code", "energy_above_hull_meV_per_atom": 42, "magnetic_order": "ferromagnetic", "kind_of_order_is_decided_in_this_method": false}, "notes_on_the_results": {"notes": ["The basins leave out 3% of the cell, where the density is under 0.001 electrons per bohr³.", "The remaining notes are on the crystal's structure and ground state.", "The magnetic order is undecided, since the lowest states are too close to rank with confidence. The spins lie 7.2 Å or more apart and hardly couple, so they would be paramagnetic at all but the lowest temperatures.", "An order of the f orbitals strains the crystal by up to 0.8% and shifts atoms by up to 0.04 Å, which is averaged out in the structure that is given."]}, "run_times": {"this_property": ["Our DFT code, r²SCAN+U single point with Bader charges (18 atoms, 60 k-points, spin-polarised): 91 s on 16 vCPUs (Intel Xeon)."]}}